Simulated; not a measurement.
{"formula": "TlSnVBr6", "space_group": "P312", "property": "magnetic ground state among collinear orders", "method": {"name": "r²SCAN+U+rVV10 (U = 1 eV on V)", "program": "dft", "known_error": "On oxides and halides with a U in our tests, it told rightly whether a magnet has a net moment or is an antiferromagnet in 158 of 184, missed measured ordered moments by 0.3 μB on average, and gave an order to 10 of 11 that really have none. Its competing phases and elements may have used any of our builds. Put on one zero, their energies agreed within 0.13 meV per atom in nine of ten, but about one magnetic run in fifty ended in another state."}, "notes": ["The moments are spins alone, and a site's is that within a sphere whose radius is about 0.4 of its atom's shortest bond.", "The values with spin–orbit coupling rest on a further run, with no atom moved and the spins started along c. All the others leave it out.", "In our tests on five chlorides and bromides, the gap in r²SCAN with a U was up to 1.5 eV too narrow."], "caution": "Some of these results are doubtful; see the notes after them.", "values": {"magnetic_order": "antiferromagnetic", "kind_of_order_is_decided_in_this_method": true, "net_moment_μB_per_formula_unit": 0.0, "site_moments_μB": {"Sn": [0.16, -0.16], "V": [2.39, -2.39], "Br": [0.07, -0.07]}, "with_spin_orbit": {"sizes_of_spin_moments_μB": {"Sn": 0.16, "V": 2.39}}, "without_it_on_the_same_k_points": {"sizes_of_spin_moments_μB": {"Sn": 0.16, "V": 2.39}}, "list_of_orders": [{"order": "the ground state's order (spins opposed in all of the V–V pairs at 6.93 Å and none at 7.05 Å)", "energy_meV_per_magnetic_atom": -1.2}, {"order": "spins opposed in half of the V–V pairs at 6.93 Å and none at 7.05 Å", "energy_meV_per_magnetic_atom": -0.6}, {"order": "parallel spins", "energy_meV_per_magnetic_atom": 0}, {"order": "spins opposed in all of the V–V pairs at 6.93 Å and 1/3 at 7.05 Å", "energy_meV_per_magnetic_atom": 46}]}, "structure": {"cell": {"a": 7.047, "c": 6.931}, "sites": [["Tl", "1a", 0, 0, 0], ["Sn", "1d", "1/3", "2/3", 0.5], ["V", "1f", "2/3", "1/3", 0.5], ["Br", "6l", 0.3789, 0.022, 0.7211]], "relaxed_in": "r²SCAN+U+rVV10 (U = 1 eV on V)", "starting_structure": "a calculated one from the Alexandria database"}, "ground_state": {"method": "r²SCAN+U+rVV10", "program": "dft", "energy_above_hull_meV_per_atom": 66}, "notes_on_the_results": {"notes": ["By their coarse meshes of k-points, the list's energies can be several meV off.", "Spins are opposed in all of the V–V pairs at 6.93 Å and in none at 7.05 Å. The spins form alternating (001) layers, 6.9 Å apart. With its spins parallel, the net moment is 2.00 μB per formula unit, which counts the spin outside the spheres too.", "This is the lowest state found from seven collinear starts. The list's distances and energies, per V, are from rougher runs with fewer k-points, on the structure relaxed from parallel spins. With the full k-points, and relaxed only where that promised a gain, this state lies 1.2 meV per V below parallel spins. Relaxing this order promised next to no gain, so its structure is the one to which the parallel start relaxed. The list leaves out further states, from +85 up.", "A run that starts from free atoms' orbitals, with high parallel spins, ends instead in another insulating state. That lies 3 meV per atom above the lowest state that a search of the orbitals finds, with both on a starting guess that a learned potential had relaxed and DFT hadn't."]}}